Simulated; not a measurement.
{"formula": "Co3Mn2Cr3O16", "space_group": "Cm", "property": "band gap", "method": {"name": "HSE06, without phonons or spin–orbit coupling", "program": "dft", "known_error": "In our tests on 44 magnetic insulators of 3d metals, HSE06 missed the measured gap, mostly an edge of absorption, by 0.7 eV on average, and was usually too wide."}, "notes": ["The least direct gap is taken within one spin.", "HSE06 can hold up moments and open a false gap in a compound that is really a metal, as many with one d electron or a mixed valence are.", "Coordinates of k are in the reciprocal axes of the conventional cell.", "The remaining notes are on the crystal's structure and ground state.", "r²SCAN+U can choose the wrong magnetic order, or give one to a crystal that really has none."], "caution": "Some of these results are doubtful; see the notes after them.", "values": {"band_gap_eV": 2.03, "gap_type": "indirect", "valence_top_at": "zone-boundary point k = (1, 0, 0)", "conduction_bottom_at": "zone-boundary point k = (0, 0, 0.5)", "least_direct_gap_eV": 2.08, "least_direct_gap_at": "zone-boundary point k = (1, 0, 0.5)", "sizes_of_the_largest_moments_within_atomic_spheres_μB": {"Mn": 2.71, "Cr": 1.71, "Co": 1.11, "O": 0.14}}, "structure": {"cell": {"a": 9.785, "b": 5.669, "c": 8.665, "beta": 89.92}, "sites": [["Co", "2a", 0, 0, 0], ["Co", "4b", 0.0853, 0.2526, 0.5039], ["Mn", "2a", 0.5057, 0, 0.2346], ["Mn", "2a", 0.84, 0, 0.7307], ["Cr", "2a", 0.3328, 0, 0.5122], ["Cr", "4b", 0.251, 0.248, 0.0103], ["O", "2a", 0.007, 0, 0.6119], ["O", "2a", 0.1656, 0, 0.896], ["O", "2a", 0.1654, 0, 0.3962], ["O", "2a", 0.3455, 0, 0.1052], ["O", "2a", 0.508, 0, 0.6145], ["O", "2a", 0.6515, 0, 0.3757], ["O", "2a", 0.6968, 0, 0.8747], ["O", "2a", 0.8432, 0, 0.1172], ["O", "4b", 0.0893, 0.2544, 0.1108], ["O", "4b", 0.2564, 0.2511, 0.6091], ["O", "4b", 0.4119, 0.2822, 0.8714], ["O", "4b", 0.4324, 0.218, 0.3745]], "relaxed_in": "r²SCAN+U (U = 2.3 eV on Co, 1.7 eV on Mn and 1 eV on Cr)", "starting_structure": "a calculated one from the Materials Project"}, "ground_state": {"method": "r²SCAN+U", "program": "dft", "energy_above_hull_meV_per_atom": 175, "band_gap_eV": 0.51, "magnetic_order": "ferromagnetic"}, "notes_on_the_results": {"notes": ["Those differ slightly, which adds to the error of any difference between the runs, and can by itself fail a check.", "Both edges belong to the majority spin.", "HSE06's state is the lower of two that were found with the d or f orbitals filled differently, by 24 meV per atom."]}, "run_times": {"this_property": ["HSE06 single point with band energies (24 atoms, 36 k-points, bands at 5 k-points, spin-polarised): 14 min on 16 vCPUs (AMD EPYC).", "PBEsol+U single point, 2 runs (24 atoms, 16 k-points, spin-polarised): 18 to 23 s each on 4 vCPUs (AMD EPYC).", "PBEsol+U search for the lowest filling of the orbitals (24 atoms, 16 k-points, spin-polarised, light settings): 5.6 min on 4 vCPUs (AMD EPYC).", "HSE06 single point with band energies (24 atoms, 36 k-points, bands at 5 k-points, spin-polarised): 2.4 min on 16 vCPUs (AMD EPYC).", "Together these used 4.8 vCPU-hours."]}}